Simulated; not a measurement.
{"layers_of": "Cp", "formula": "C5H5", "series": "Only the coverage changes.", "abbreviations": {"Cp": "cyclopentadienyl, C5H5"}, "face": "Mo₅Si₃(110)", "about": "Part of a network of reactions for the thermal atomic layer deposition of Mo5Si3 on itself. The slab was cut from the crystal at rev-vdW-DF2's lattice (a = 9.661, c = 4.905 Å), and is 6.8 Å thick, with its lowest 39% of atoms held and Si outermost. In rev-vdW-DF2 it had the lowest surface energy of 18 endings of 3 low-index faces that aren't polar, each in its smallest cell, at chemical potentials midway between those of the film's equilibria with its two neighbouring solids. In rev-vdW-DF2's tests of this slab with Cl, CO and an adatom, a finer k-mesh than the energies' moved an energy of adsorption by up to 0.01 eV (0.7%), a wider cell (where the site was the same) by 0.010 eV (0.5%), and more held layers by 0.11 eV (5.8%), where the percentages are of those energies' mean size.", "method": "Plane-wave PAW DFT in our DFT code. rev-vdW-DF2 made the structures and vibrations, from starts that learned potentials proposed, and r²SCAN+rVV10, optB88-vdW and RPBE are single points on those structures. optB88-vdW is close kin to rev-vdW-DF2, so their agreement shows little. RPBE has no dispersion, so it binds large fragments too weakly, to the slab and to each other. A star marks what is adsorbed. Energies are electronic, with no zero-point energy unless they say so. PET-MAD ran with D3 dispersion. The slab is Mo30Si24, with its lowest 21 atoms held, in a cell of 1.01 nm² by 25 Å, with a dipole correction. Its k-mesh is 2×2 shifted for structures and 3×3 for energies, which are extrapolated from a Gaussian smearing of 0.2 eV. Each energy had a search for lower electronic states. rev-vdW-DF2's also tested for a magnet, and the other methods have spin only where it found one. Each layer is the lowest that was found with every copy whole and touching the slab, and with no atom of the slab over about 1.8 Å from its site. It has to repeat with the cell, so an order that doesn't fit is missed. Copies may not come within bonding distance, of about 1.25 single bonds, except by metal, Si or B atoms, or as bare P. Nothing here tests a layer against breaking up, or against a compound of the film. The cell holds only a few copies, and some counts can't pack evenly in it. So where the binding jumps, and by how much, depends on the cell as well as on the ligand. ", "known_errors": ["Against 9 binding energies of H, O and small molecules on Ru, Rh and Ir, derived from measurements, the mean absolute error was 0.33 eV (29% of the mean size) in rev-vdW-DF2, 0.49 (43%) in r²SCAN+rVV10, 0.33 (29%) in optB88-vdW and 0.29 (25%) in RPBE. In rev-vdW-DF2, all of them were too strong. RPBE's error is mostly that of NH₃ and two alkanes, which it binds too weakly or not at all. In rev-vdW-DF2, 7 differences between them of over 0.2 eV (0.61 on average) were 25% off, and 100% had the right sign. So rev-vdW-DF2 missed our pass mark (0.2 eV and 25%, with differences under 50% off and 85% right in sign). Trends between faces are barely tested. No measured case had a halogen, a precursor or a large ligand, or was on Mo or a compound.", "Against the 7 densest layers seen in vacuum on Ru and Rh, the mean absolute error was 0.10 of a layer (17% of the mean size) in rev-vdW-DF2, 0.14 (23%) in r²SCAN+rVV10, 0.10 (17%) in optB88-vdW and 0.08 (14%) in RPBE. Ours end where one more molecule binds by under 30 kT, partly at assumed temperatures, and Cl's and Br's were 56% and 31% too dense in rev-vdW-DF2, though slow sticking may limit the measured ones. Against 2 measured falls of binding with coverage on Ru, the mean absolute error was 0.18 eV (41% of the mean size) in rev-vdW-DF2, 0.15 (34%) in r²SCAN+rVV10, 0.18 (40%) in optB88-vdW and 0.07 (16%) in RPBE. So rev-vdW-DF2 met our pass mark (20% in the layers, and 0.2 eV and 50% in the falls). No measured case was of a large ligand, or on Mo or a compound.", "For 42 random fragments and faces, a search twice as long from another seed differed by 0.010 eV a copy on average over 216 counts (4% of their mean change with coverage), and 0.24 at worst, where no atom of the slab had moved by over 0.8 Å. Where one had, it was 0.037 eV a copy on average over 69 counts (11% of their mean change with coverage), and 0.23 at worst.", "In 54 random cases with no spin in the narrower cells, VASP's r²SCAN+rVV10 gave the changes in a copy's mean energy with coverage within 0.011 eV of this program's on average (2.4% of their mean size), and 0.05 eV at worst."], "search": "At each count the learned potential PET-MAD began 64 to 96 relaxations, of ordered and random arrangements and of changes to the lowest. Another learned potential also ranked the lowest, with short anneals. DFT relaxed up to 5 of each count, and a lower one may exist.", "reaction": "5 CH4(g) → (Cp)* + 7.5 H2(g)", "how_to_read": "A further copy's energy is the mean for those added since the row before. Structures have z from the clean slab's highest atom, and leave out H. Distances between copies leave out H.", "clean_face_in_rev-vdW-DF2": {"sides_Å": [[10.04, 0.0], [-0.74, 10.01]], "repeats_of_its_smallest_cell": 3, "work_function_eV": 4.92, "highest_atoms_Å": "Mo 1.76 9.10 -2.03; Mo 5.35 5.76 -2.03; Mo 8.95 2.43 -2.03; Mo 5.74 2.58 -2.03; Mo 8.59 9.25 -2.03; Mo 2.15 5.92 -2.03; Si 4.12 0.83 -0.90; Si 6.97 7.51 -0.90; Si 0.53 4.17 -0.90; Mo 3.24 3.49 -1.02; Mo 6.84 0.16 -1.02; Mo -0.35 6.83 -1.02; Mo 1.40 1.51 -1.02; Mo 4.26 8.19 -1.02; Mo 7.85 4.85 -1.02; Si 0.16 9.18 0.00; Si 3.75 5.84 0.00; Si 7.34 2.50 0.00; Si 1.95 7.51 0.00; Si 5.55 4.17 0.00; Si 9.14 0.83 0.00"}, "layers": [{"copies": 1, "per_nm²": 1.0, "each_further_copy_eV": {"rev-vdW-DF2": 5.19, "r²SCAN+rVV10": 5.9, "optB88-vdW": 5.18, "RPBE": 6.73, "range": "1.55 eV, 27% of their mean size (0.72 eV without RPBE)", "signs": "agree"}, "in_rev-vdW-DF2": {"copies_by_their_bonds": {"C to 1 Mo; C to 1 Si (×2)": 1}, "bonds_to_the_slab_Å": {"C–Mo": "2.39", "C–Si": "1.91 to 1.95"}, "mean_bader_charge_e": -1.37, "work_function_eV": 4.56, "largest_move_of_a_slab_atom_Å": 0.15, "structure_Å": "C 8.76 1.07 1.90; C 7.35 1.66 1.70; C 6.56 0.37 1.39; C 7.27 -0.69 2.10; C 8.52 -0.29 2.45"}}, {"copies": 2, "per_nm²": 2.0, "each_further_copy_eV": {"rev-vdW-DF2": 5.24, "r²SCAN+rVV10": 5.98, "optB88-vdW": 5.22, "RPBE": 6.86, "range": "1.64 eV, 28% of their mean size (0.76 eV without RPBE)", "signs": "agree"}, "mean_of_all_copies_eV": {"rev-vdW-DF2": 5.21, "r²SCAN+rVV10": 5.94, "optB88-vdW": 5.2, "RPBE": 6.8}, "in_rev-vdW-DF2": {"copies_by_their_bonds": {"C to 1 Mo; C to 1 Si (×2)": 2}, "bonds_to_the_slab_Å": {"C–Mo": "2.39", "C–Si": "1.92 to 1.96"}, "to_the_nearest_other_copy_Å": "3.67", "mean_bader_charge_e": -1.39, "work_function_eV": 4.38, "largest_move_of_a_slab_atom_Å": 0.16, "structure_Å": "C 7.60 2.19 1.91; C 8.31 0.83 1.72; C 7.10 -0.06 1.40; C 5.98 0.55 2.12; C 6.27 1.83 2.47; C 1.62 7.74 1.91; C 0.22 8.35 1.72; C -0.59 7.07 1.40; C 0.11 6.00 2.12; C 1.37 6.39 2.47"}}, {"copies": 3, "per_nm²": 3.0, "each_further_copy_eV": {"rev-vdW-DF2": 5.43, "r²SCAN+rVV10": 6.14, "optB88-vdW": 5.35, "RPBE": 7.38, "range": "2.03 eV, 33% of their mean size (0.79 eV without RPBE)", "signs": "agree"}, "mean_of_all_copies_eV": {"rev-vdW-DF2": 5.29, "r²SCAN+rVV10": 6.01, "optB88-vdW": 5.25, "RPBE": 6.99}, "in_rev-vdW-DF2": {"copies_by_their_bonds": {"C to 1 Mo; C to 1 Si (×2)": 2, "C to 2 Mo; H to 1 Mo": 1}, "bonds_to_the_slab_Å": {"C–Mo": "2.28 to 2.44", "C–Si": "1.90 to 1.97", "H–Mo": "1.99"}, "to_the_nearest_other_copy_Å": "3.28", "mean_bader_charge_e": -1.09, "work_function_eV": 4.33, "largest_move_of_a_slab_atom_Å": 0.19, "structure_Å": "C 8.59 4.62 2.20; C 7.47 5.14 1.42; C 6.31 4.19 1.72; C 7.09 2.87 1.94; C 8.37 3.32 2.54; C 1.81 3.65 1.87; C 2.36 2.54 1.06; C 3.51 2.07 1.87; C 3.61 2.83 3.01; C 2.55 3.81 3.01; C 2.34 7.28 1.94; C 3.71 6.60 1.72; C 4.58 7.83 1.42; C 3.97 8.90 2.20; C 2.69 8.60 2.54"}}, {"copies": 4, "per_nm²": 4.0, "each_further_copy_eV": {"rev-vdW-DF2": 5.85, "r²SCAN+rVV10": 6.57, "optB88-vdW": 5.74, "RPBE": 7.65, "range": "1.91 eV, 30% of their mean size (0.83 eV without RPBE)", "signs": "agree"}, "mean_of_all_copies_eV": {"rev-vdW-DF2": 5.43, "r²SCAN+rVV10": 6.15, "optB88-vdW": 5.37, "RPBE": 7.16}, "in_rev-vdW-DF2": {"copies_by_their_bonds": {"C to 1 Mo; C to 1 Si (×2)": 2, "C to 2 Mo; H to 1 Mo": 1, "C to 1 Si": 1}, "bonds_to_the_slab_Å": {"C–Mo": "2.29 to 2.44", "C–Si": "1.89 to 2.01", "H–Mo": "1.95"}, "to_the_nearest_other_copy_Å": "3.27 to 3.34", "mean_bader_charge_e": -0.97, "work_function_eV": 4.17, "largest_move_of_a_slab_atom_Å": 0.19, "structure_Å": "C 2.31 7.18 1.96; C 3.70 6.56 1.71; C 4.51 7.84 1.44; C 3.88 8.83 2.32; C 2.63 8.44 2.67; C 8.50 4.88 2.19; C 7.39 5.28 1.35; C 6.28 4.28 1.70; C 7.12 3.02 2.00; C 8.34 3.60 2.63; C 1.75 3.59 1.88; C 2.35 2.52 1.05; C 3.50 2.06 1.85; C 3.57 2.80 3.01; C 2.49 3.74 3.02; C 7.77 8.48 3.10; C 9.21 8.60 3.17; C 9.60 9.76 2.55; C 8.39 10.46 2.05; C 7.28 9.59 2.46"}}, {"copies": 5, "per_nm²": 5.0, "each_further_copy_eV": {"rev-vdW-DF2": 6.83, "r²SCAN+rVV10": 7.56, "optB88-vdW": 6.69, "RPBE": 8.8, "range": "2.11 eV, 28% of their mean size (0.87 eV without RPBE)", "signs": "agree"}, "mean_of_all_copies_eV": {"rev-vdW-DF2": 5.71, "r²SCAN+rVV10": 6.43, "optB88-vdW": 5.64, "RPBE": 7.49}, "in_rev-vdW-DF2": {"copies_by_their_bonds": {"C to 1 Si": 2, "C to 2 Mo; H to 1 Mo": 2, "C to 1 Mo; C to 1 Si (×2)": 1}, "bonds_to_the_slab_Å": {"C–Mo": "2.31 to 2.50", "C–Si": "1.89 to 1.95", "H–Mo": "1.92 to 1.99"}, "to_the_nearest_other_copy_Å": "3.02 to 3.20", "mean_bader_charge_e": -0.71, "work_function_eV": 4.18, "largest_move_of_a_slab_atom_Å": 0.17, "structure_Å": "C 6.19 2.78 2.61; C 5.59 4.04 2.10; C 6.21 5.09 2.96; C 6.98 4.49 3.91; C 6.99 3.06 3.68; C 10.06 0.84 3.10; C 8.97 0.93 2.10; C 7.89 0.07 2.65; C 8.28 -0.42 3.86; C 9.62 0.07 4.14; C 9.40 4.93 1.92; C 8.65 5.84 1.05; C 8.51 7.08 1.86; C 9.17 6.90 3.05; C 9.71 5.57 3.09; C 2.30 7.20 1.94; C 3.69 6.58 1.72; C 4.51 7.86 1.52; C 3.87 8.82 2.39; C 2.59 8.44 2.67; C 2.12 3.66 1.92; C 2.37 2.51 1.02; C 3.14 1.58 1.87; C 3.29 2.11 3.12; C 2.67 3.41 3.15"}}, {"copies": 6, "per_nm²": 6.0, "each_further_copy_eV": {"rev-vdW-DF2": 8.14, "r²SCAN+rVV10": 8.84, "optB88-vdW": 7.99, "RPBE": 10.4, "range": "2.41 eV, 27% of their mean size (0.85 eV without RPBE)", "signs": "agree"}, "mean_of_all_copies_eV": {"rev-vdW-DF2": 6.11, "r²SCAN+rVV10": 6.83, "optB88-vdW": 6.03, "RPBE": 7.97}, "in_rev-vdW-DF2": {"copies_by_their_bonds": {"C to 2 Mo; H to 1 Mo": 3, "C to 1 Si": 3}, "bonds_to_the_slab_Å": {"C–Mo": "2.32 to 2.36", "C–Si": "1.96", "H–Mo": "1.93"}, "to_the_nearest_other_copy_Å": "2.95 to 3.03", "mean_bader_charge_e": -0.54, "work_function_eV": 4.2, "largest_move_of_a_slab_atom_Å": 0.24, "structure_Å": "C 3.44 2.39 1.94; C 2.31 2.50 1.01; C 1.27 3.14 1.82; C 1.71 3.33 3.10; C 3.07 2.87 3.17; C 2.70 6.60 2.98; C 3.67 5.82 2.19; C 4.93 5.97 2.96; C 4.69 6.68 4.10; C 3.30 7.07 4.11; C 10.49 0.40 4.11; C 9.89 -0.07 2.98; C 10.86 -0.86 2.19; C 12.12 -0.70 2.96; C 11.88 0.01 4.10; C 9.89 5.73 1.94; C 8.75 5.84 1.01; C 7.71 6.48 1.82; C 8.16 6.67 3.10; C 9.52 6.21 3.17; C 4.12 9.82 1.82; C 5.16 9.18 1.01; C 6.30 9.06 1.94; C 5.92 9.55 3.17; C 4.56 10.01 3.10; C 8.53 2.63 2.96; C 7.27 2.48 2.19; C 6.30 3.26 2.98; C 6.90 3.74 4.11; C 8.28 3.34 4.10"}}], "denser_layers": "With 7 copies PET-MAD's relaxations left no such layer: two copies came within bonding distance (24 starts); a copy rose out of contact with the slab (7 starts); a copy broke up (1 start). DFT didn't try that count. So the last row is where the search ended, and a real layer may saturate before or after it.", "lower_structures": ["In rev-vdW-DF2, with 6 in the cell, a start in which two copies came within bonding distance ended 0.84 eV a cell lower, so that layer is at best metastable."], "whether_the_methods_agree_on_further_copies": {"margin_eV": 0.05, "on_each_member's_sign": {"agree": 6, "disagree": 0}, "on_each_pair's_order": {"agree": 14, "disagree": 0, "too_close_to_tell": 1}}, "run_times": ["a search for a fragment's layers with the learned potential PET-MAD (144 atoms): 3,501 s on 16 vCPUs (AMD EPYC).", "anneals by molecular dynamics, and relaxations with a learned potential, and not DFT, 6 runs (64 to 114 atoms): 98 to 150 s each on one shared H100.", "relaxations with a learned potential, and not DFT, 6 runs (64 to 114 atoms): 1 to 3 s each on one shared H100.", "rev-vdW-DF2 relaxation of a slab in our DFT code, 26 runs (54 to 114 atoms): 20 to 521 s each on 16 vCPUs (AMD EPYC, Intel Xeon).", "rev-vdW-DF2 single point on a slab in our DFT code, with a search for lower electronic states, 8 runs (54 to 114 atoms): 17 to 763 s each on 16 vCPUs (AMD EPYC, Intel Xeon).", "r²SCAN+rVV10 single point on a slab in our DFT code, with a search for lower electronic states, 7 runs (54 to 114 atoms): 51 to 366 s each on 16 vCPUs (AMD EPYC, Intel Xeon).", "optB88-vdW single point on a slab in our DFT code, with a search for lower electronic states, 7 runs (54 to 114 atoms): 41 to 195 s each on 16 vCPUs (AMD EPYC, Intel Xeon).", "RPBE single point on a slab in our DFT code, with a search for lower electronic states, 7 runs (54 to 114 atoms): 23 to 65 s each on 16 vCPUs (AMD EPYC, Intel Xeon)."]}